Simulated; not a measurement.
{"formula": "PbBiO(AsO4)", "space_group": "C2/m", "property": "surface energy and band edges", "of": {"face": "(1 1 -1)", "termination": "Pb, with O at 0.68 Å beneath it as cut"}, "method": {"name": "r²SCAN on a slab, with HSE06 for the band edges that are marked so", "program": "dft", "known_error": "In our tests on ten faces, ionisation energies were on average 0.4 eV off in HSE06 and 0.8 in r²SCAN, and up to 1.1 and 1.7 too low (MgO), and seven faces' affinities 0.3 and 0.4 eV off on average, and up to 0.9 and 1.2; the surface energy is untested."}, "notes": ["The cut isn't flat, but goes round some atoms.", "The cut breaks 14.4 Pb–O (2.47 to 2.82 Å) and 3.6 Bi–O (2.43 Å) bonds per nm², besides 3.6 Bi–O (2.98 Å) and 3.6 Pb–O (3.00 Å) contacts, for the two new faces together.", "The slab is bare and stoichiometric. A learned potential (PET-OMat) chose its cut and starting positions, from which r²SCAN relaxed it, with its middle held. A reconstruction may have been missed.", "The remaining notes are on the crystal's structure and ground state.", "A real form can lie above another if it is made at high pressure or temperature. DFT can also misrank two forms, as r²SCAN puts rutile above anatase, and hcp Co above bcc.", "With spin–orbit coupling a gap in r²SCAN is usually too narrow, so it needn't be nearer the real one than the gap without."], "caution": "Some of these results are doubtful; see the notes after them.", "values": {"surface_energy_J_per_m2": 0.31, "ionisation_energy_eV": 5.16, "electron_affinity_eV": 2.16, "ionisation_energy_hse06_eV": 5.63, "electron_affinity_hse06_eV": 1.88, "gap_at_face_eV": 2.99, "tensile_surface_stress_averaged_over_directions_N_per_m": 1.3, "outer_atoms_move_out_from_slab_middle_A": {"Pb": 0.18}}, "structure": {"cell": {"a": 13.301, "b": 5.531, "c": 7.086, "beta": 112.44}, "sites": [["Pb", "4i", 0.1618, 0, 0.1241], ["Bi", "4i", 0.486, 0, 0.746], ["As", "4i", 0.1623, 0, 0.6509], ["O", "4g", 0, 0.2651, 0], ["O", "4i", 0.0863, 0, 0.3991], ["O", "4i", 0.2972, 0, 0.697], ["O", "8j", 0.1401, 0.247, 0.7729]], "relaxed_in": "r²SCAN", "starting_structure": "a calculated one from the Materials Project", "slab": {"atoms": 80, "thickness_A": 21.7, "surface_cell": {"a": 7.2, "b": 8.13, "gamma": 108.5}}}, "ground_state": {"method": "r²SCAN", "program": "dft", "energy_above_hull_meV_per_atom": 14, "magnetic_order": "none"}, "notes_on_the_results": {"notes": ["Relaxed in a learned potential, the crystal itself gains a little by distorting, which may have lowered this surface energy by up to 0.02 J/m².", "The values leave out spin–orbit coupling, which takes the crystal's gap from 2.99 to 2.77 eV, and can move both band edges.", "Another cut of this face gives 0.39 J/m².", "The remaining notes are on the crystal's structure and ground state.", "The crystal lies 14 meV per atom above another structure of this formula, one from OQMD in space group P-1.", "Without spin–orbit coupling, a wide gap in r²SCAN of an oxide of Bi is typically within about 10% of the measured edge of absorption."]}, "run_times": {"this_property": ["The learned potential PET-OMat, first guess at the structure, which DFT may not use (16 atoms): 15 s on 4 vCPUs (AMD EPYC).", "The learned potential PET-OMat, screening and relaxations of candidate slabs, 3 runs (at most 128 atoms): from 1.8 min (1 face) to 16 min (13 faces) on 16 vCPUs, summing to 19 min.", "r²SCAN relaxation in a fixed cell, 2 runs (48 atoms, 6 k-points, cell with vacuum): 81 s (9 steps) and 96 s (8 steps) on 4 vCPUs (Intel Xeon 6975P-C).", "r²SCAN relaxation in a fixed cell, 6 runs (cell with vacuum): from 19 s (32 atoms, 9 k-points, 7 steps) to 85 s (80 atoms, 6 k-points, 9 steps) on 16 vCPUs (Intel Xeon), summing to 4.9 min.", "r²SCAN single point, 6 runs: from 8 s (16 atoms, 45 k-points) to 99 s (48 atoms, 9 k-points, cell with vacuum) on 4 vCPUs, summing to 3.9 min.", "r²SCAN single point, 8 runs (cell with vacuum): from 10 s (48 atoms, 4 k-points) to 43 s (80 atoms, 9 k-points) on 16 vCPUs (Intel Xeon), summing to 3.3 min.", "r²SCAN single point with band energies, 4 runs (cell with vacuum): from 53 s (48 atoms, 16 k-points, bands at 26 k-points) to 91 s (80 atoms, 9 k-points, bands at 20 k-points) on 16 vCPUs (Intel Xeon), summing to 4.8 min.", "r²SCAN single point with band energies, 2 runs (16 atoms, bands at 1 k-point): 11 s (48 k-points) and 12 s (36 k-points) on 4 vCPUs (Intel Xeon).", "HSE06 single point with band energies (16 atoms, 48 k-points, bands at 3 k-points): 18 s on 16 vCPUs (Intel Xeon).", "HSE06 single point, 3 runs (cell with vacuum): from 53 s (32 atoms, 9 k-points) to 74 s (48 atoms, 4 k-points) on 16 vCPUs (Intel Xeon), summing to 3.3 min.", "Together these used 10 vCPU-hours.", "These runs were for 4 cuts of its faces together."]}}